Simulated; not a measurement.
{"formula": "La8Bi5Te", "space_group": "I-4", "property": "plasma frequency and Fermi velocity", "method": {"name": "r²SCAN+rVV10", "program": "The DFT code and BoltzTraP2 26.3.1", "known_error": "In our tests on 28 metals, its plasma frequencies missed the measured ones by 13% in the median and were mostly too high, most of all in the magnets Fe and FeSn, at 1.7 and 2.6 times the measured."}, "notes": ["BoltzTraP2 interpolated the bands from 186 irreducible k-points. The sums over the Fermi surface are at 300 K, without spin–orbit coupling. The plasma frequency is Drude's, unscreened. All electrons are taken to have one mean free path λ, which isn't calculated. Correlations that make electrons heavier are left out.", "These are the figures of the magnetic order that is given, and can change much with that order."], "caution": "The crystal's structure or ground state is in some doubt; see the notes after the results.", "structure": {"cell": {"a": 9.791, "c": 9.824}, "sites": [["La", "8g", 0.0703, 0.321, 0.9458], ["La", "8g", 0.073, 0.1828, 0.3022], ["Bi", "2a", 0, 0, 0], ["Bi", "8g", 0.1231, 0.2478, 0.6251], ["Te", "2c", 0, 0.5, 0.25]], "relaxed_in": "r²SCAN+rVV10", "starting_structure": "a calculated one from the Alexandria database"}, "values": {"plasma_frequency_eV": 1.53, "rms_fermi_velocity_1e5_m_per_s": 1.75, "resistivity_times_mean_free_path_1e-16_ohm_m2": 41.2, "lowest_plasma_frequency_eV": 1.49, "highest_plasma_frequency_eV": 1.54, "resistivity_times_mean_free_path_along_best_axis_1e-16_ohm_m2": 40.1, "resistivity_times_mean_free_path_along_worst_axis_1e-16_ohm_m2": 43.6, "spin_polarisation_of_current_percent": -9}, "ground_state": {"method": "r²SCAN+rVV10", "program": "dft", "energy_above_hull_meV_per_atom": 44, "magnetic_order": "ferromagnetic", "kind_of_order_is_decided_in_this_method": false}, "notes_on_the_results": {"notes": ["The plasma frequency is 1.54 eV in the ab plane and 1.49 along c, with a root mean square of 1.53.", "The resistivity times λ is 40.1 × 10⁻¹⁶ Ω m² in the ab plane and 43.6 along c, with a harmonic mean of 41.2.", "The mean plasma frequency is 1.03 eV for the majority spin and 1.13 eV for the minority spin, which add in squares. In these sums the two spins have 0.34 and 0.64 states per eV and atom, with root-mean-square velocities of 2.01 and 1.60 × 10⁵ m/s. With one relaxation time, the current's spin polarisation is 9%, in favour of the minority spin.", "The remaining notes are on the crystal's structure and ground state.", "The magnetic order is undecided, since the lowest states are too close to rank with confidence. DFT often gives a metal weak moments that the real one lacks, so this one's may not be real."]}, "run_times": {"this_property": ["r²SCAN+rVV10 single point with band energies, 5 runs (14 atoms, 192 k-points, spin-polarised): from 97 s (bands at 32 k-points) to 4.7 min (bands at 320 k-points) on 16 vCPUs (AMD EPYC), summing to 16 min.", "BoltzTraP2, band interpolation and Boltzmann transport, 3 runs (14 atoms, 16 bands): from 3 s (32 irreducible k-points) to 3 s (186 irreducible k-points) on 4 vCPUs (Intel Xeon), summing to 9 s.", "Together these used 4.2 vCPU-hours."]}}